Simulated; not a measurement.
{"formula": "KBa2ReN4", "space_group": "P2_1", "property": "spin–orbit splittings at the band edges", "method": {"name": "r²SCAN with spin–orbit coupling", "program": "dft", "known_error": "In our tests on 11 semiconductors with no atom heavier than tellurium, r²SCAN's split-off energies were typically 5% under the measured ones (in Carrier and Wei, arXiv:cond-mat/0403409), while its gaps are usually too narrow, and its spin splittings have had only one test against measurement (Sakano et al., arXiv:1205.3005)."}, "notes": ["The bands, and so the gap, were made self-consistent with spin–orbit coupling, with no atom moved.", "Coordinates of k are in the reciprocal axes of the conventional cell.", "The remaining notes are on the crystal's structure and ground state.", "The gap in r²SCAN is typically 20 to 30% too narrow, by our tests."], "values": {"r²SCAN_gap_without_the_coupling_eV": 2.99, "r²SCAN_gap_with_the_coupling_eV": 2.98, "valence_top_at": "near k = (0.5, 0.33, 0)", "conduction_bottom_at": "Γ", "valence_spin_splitting_meV": 11, "conduction_spin_splitting_meV": 0, "conduction_spin_splitting_coefficient_α_eV_Å": 0.06}, "structure": {"cell": {"a": 6.365, "b": 6.202, "c": 8.169, "beta": 97.92}, "sites": [["K", "2a", 0.2196, 0, 0.197], ["Ba", "2a", 0.2656, 0.4557, 0.4911], ["Ba", "2a", 0.287, 0.5218, 0.9922], ["Re", "2a", 0.2594, 0.981, 0.7242], ["N", "2a", 0.0441, 0.919, 0.8429], ["N", "2a", 0.1562, 0.0096, 0.5086], ["N", "2a", 0.4039, 0.2294, 0.7885], ["N", "2a", 0.4529, 0.7649, 0.7544]], "relaxed_in": "r²SCAN", "starting_structure": "a guess, made by putting other elements into another crystal's structure, and relaxing or resizing it with learned potentials"}, "ground_state": {"method": "r²SCAN", "program": "dft", "energy_above_hull_meV_per_atom": 0, "magnetic_order": "none"}, "notes_on_the_results": {"notes": ["Without the coupling, neither edge is a threefold level that lies clear of the other bands, so no split-off energy is given.", "Spins at the valence edge: the band's two branches lie 11 meV apart. The edge lies 0.169 Å⁻¹ from the zone-boundary point k = (0.5, 0.5, 0), where time reversal makes them meet, and 39 meV higher than the band there. That is more than the splitting, so the edge has been moved by something else, and no linear coefficient describes it. Close to that point the band's branches part by 2αk, with α of 0.46 eV Å along [0 1 0] and next to nothing across it, which doesn't count as the edge's.", "Spins at the conduction edge: the band's two branches lie within 1 meV of each other. Near Γ they part by 2αk, with a linear coefficient α of 0.06 eV Å along [0 1 0] and under 0.05 across it. The spins point towards the point or away from it, in a radial pattern, one way where k lies roughly along [1 0 −1] and the other way where it lies across that. Their component along any one axis makes up at most 73% of their squared length, with each direction of k weighted by its splitting squared. Rashba's pattern makes up 1% of the spins' squared length, with the same weights."]}, "run_times": {"this_property": ["r²SCAN+SOC single point with band energies (16 atoms, 36 k-points, with a search for the band edges over many further k-points): 71 s on 16 vCPUs (AMD EPYC)."]}}